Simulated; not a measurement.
{"formula": "CaLaAuTe3", "space_group": "P2_1/m", "property": "electric field gradients and quadrupole couplings", "method": {"name": "r²SCAN+rVV10", "program": "dft", "known_error": "These runs use's own PAW data, which differ from the ground state's."}, "notes": ["The gradients are for atoms at rest. Vzz is the tensor's principal value of largest size. A coupling is the size of eQVzz/h, for the isotope's tabulated quadrupole moment Q (Stone, IAEA, INDC(NDS)-0833, 2021). A site's number counts its element's sites in the structure's order.", "Spin–orbit coupling is left out, which can move the gradients at and beside Au and Te. In our tests it moved some heavy elements' by next to nothing, and Bi's in Bi₂Se₃ by over half.", "The remaining notes are on the crystal's structure and ground state.", "Without spin–orbit coupling, a narrow gap in r²SCAN+rVV10 of a compound of Sb, Te, Hg or Tl can be too wide as well as too narrow."], "caution": "Some of these results are doubtful; see the notes after them.", "values": {"sites": {"Ca": {"Vzz_1e21_V_per_m2": -1.31, "asymmetry": 0.39, "isotope": "43Ca", "quadrupole_coupling_size_MHz": 1.29, "highest_NQR_line_MHz": 0.273}, "La": {"Vzz_1e21_V_per_m2": -1.3, "asymmetry": 0.82, "isotope": "139La", "quadrupole_coupling_size_MHz": 6.5, "highest_NQR_line_MHz": 1.29}, "Au": {"Vzz_1e21_V_per_m2": 10.6, "asymmetry": 0.4, "Vzz_axis": "towards a neighbouring Te", "isotope": "197Au", "quadrupole_coupling_size_MHz": 140, "highest_NQR_line_MHz": 71.9}, "Te1": {"Vzz_1e21_V_per_m2": 29.5, "asymmetry": 0.04}, "Te2": {"Vzz_1e21_V_per_m2": -3.5, "asymmetry": 0.37}, "Te3": {"Vzz_1e21_V_per_m2": -33.4, "asymmetry": 0.67}}}, "structure": {"cell": {"a": 8.676, "b": 4.357, "c": 10.254, "beta": 101.86}, "sites": [["Ca", "2e", 0.2036, 0.25, 0.2774], ["La", "2e", 0.6841, 0.25, 0.1733], ["Au", "2e", 0.0914, 0.25, 0.5837], ["Te", "2e", 0.0553, 0.25, 0.8472], ["Te", "2e", 0.5902, 0.25, 0.8459], ["Te", "2e", 0.7304, 0.25, 0.4863]], "relaxed_in": "r²SCAN+rVV10", "starting_structure": "a calculated one from the Open Quantum Materials Database"}, "ground_state": {"method": "r²SCAN+rVV10", "program": "dft", "energy_above_hull_meV_per_atom": 96, "magnetic_order": "none"}, "notes_on_the_results": {"notes": ["By Löwdin's projections in the DFT code, Au's d orbitals hold 9.76 electrons, and dxy + dx²−y² − (dxz + dyz)/2 − dz² is −0.01, with z along the axis of Vzz. These counts move charge from anions to cations, so they compare only between sites with like neighbours, and to about 0.03 electron. A positive imbalance makes Vzz more positive, but uneven p orbitals, which aren't counted, often outweigh it.", "The gradient at Au is less sure than the known error says. Those of linear gold(I) were 11 to 38% too small, and those of square-planar gold(III) up to 1.9 mm/s off, most of all where the measured one is near zero.", "Where the asymmetry is near 1, Vzz's sign and axis say little."]}, "run_times": {"this_property": ["r²SCAN+rVV10 single point with electric field gradients (12 atoms, 100 k-points): 27 s on 4 vCPUs (Intel Xeon).", "r²SCAN+rVV10 single point (12 atoms, 100 k-points): 15 s on 16 vCPUs (AMD EPYC).", "Together these used 5.8 vCPU-minutes."]}}